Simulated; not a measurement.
{"series": "Cu in place of Al at the grain boundaries of RhAl (CsCl type)", "what_changes": "the boundary", "about": "These values are gathered from the members' own records, and the series may have further members that aren't given here. A pair of members is compared in the methods that have both. The methods disagree on it if two put it in opposite orders, each by more than any stated margin, and it's otherwise too close to tell if one is within that margin. Signs are counted likewise. A percentage is null where the mean size is within the margin. Agreement between methods doesn't show that they're right.", "quantities": [{"quantity": "segregation energy, in eV: the guest's lowest form at the boundary less its lowest in the bulk, so negative where it's bound", "methods_and_checks": ["r²SCAN relaxations, from a learned potential's search, with the other methods as single points on those structures, scaled to their own lattices. They're at 0 K, with one guest in a small periodic cell. A guest is kept to its named sort of site, in the bulk too, though it may prefer another. In our tests on 6 cases in conducting compounds, twice the area moved the lowest segregation energy by 0.03 eV on average (3% of the mean size, and at most 0.05 eV), and the change in the work of separation by 0.02 eV on average (2% of the mean size, and at most 0.03 eV). Harder searches on other potentials found a form over 0.05 eV lower, in the bulk or at the boundary, in 1 of 20 random cases, and on the faces in 1 of 20. The wider cells were of NiAl, RuAl and TiN, the searches were in those, ZrN and TaN, and neither had a silicide or an antisite. Too few measurements could be compared to pass or fail our segregation energies in conducting compounds. Against the only one, a loosely measured free energy in NiAl, r²SCAN bound the guest too strongly, by 438% of the measured size."], "members": [{"member": "Σ3 (112)[1-10] symmetric tilt boundary", "r²SCAN": -0.08, "PBEsol": -0.09, "RPBE": -0.08}, {"member": "Σ5 (310)[001] symmetric tilt boundary", "r²SCAN": -0.21, "PBEsol": -0.22, "RPBE": -0.19}, {"member": "Σ3 (111)[1-10] symmetric tilt boundary", "r²SCAN": -0.24, "PBEsol": -0.25, "RPBE": -0.21}], "agreement": {"margin": 0.05, "all methods": {"on_each_member's_sign": {"agree": 3, "disagree": 0}, "on_each_pair's_order": {"agree": 2, "disagree": 0, "too_close_to_tell": 1}}, "PBEsol against r²SCAN": {"on_each_member's_sign": {"agree": 3, "disagree": 0}, "on_each_pair's_order": {"agree": 2, "disagree": 0, "too_close_to_tell": 1}, "mean_difference": -0.01, "mean_absolute_difference_as_percent_of_the_mean_size": 5.7, "mean_absolute_difference_in_changes_between_members_as_percent_of_their_mean_size": 0.0}, "RPBE against r²SCAN": {"on_each_member's_sign": {"agree": 3, "disagree": 0}, "on_each_pair's_order": {"agree": 2, "disagree": 0, "too_close_to_tell": 1}, "mean_difference": 0.0167, "mean_absolute_difference_as_percent_of_the_mean_size": 9.4, "mean_absolute_difference_in_changes_between_members_as_percent_of_their_mean_size": 18.8}}}, {"quantity": "change in the ideal work of separation, in eV for each guest, when the boundary is parted into two free faces, with the guest in its lowest form on or just under either face", "methods_and_checks": ["r²SCAN relaxations, from a learned potential's search, with the other methods as single points on those structures, scaled to their own lattices. They're at 0 K, with one guest in a small periodic cell. A guest is kept to its named sort of site, in the bulk too, though it may prefer another. In our tests on 6 cases in conducting compounds, twice the area moved the lowest segregation energy by 0.03 eV on average (3% of the mean size, and at most 0.05 eV), and the change in the work of separation by 0.02 eV on average (2% of the mean size, and at most 0.03 eV). Harder searches on other potentials found a form over 0.05 eV lower, in the bulk or at the boundary, in 1 of 20 random cases, and on the faces in 1 of 20. The wider cells were of NiAl, RuAl and TiN, the searches were in those, ZrN and TaN, and neither had a silicide or an antisite. Too few measurements could be compared to pass or fail our changes to cohesion in conducting compounds. r²SCAN had the right sign for 0 of 2 guests that mechanical tests find to strengthen NiAl's boundaries, or for 2 of 2 with the guest left where the cut finds it. No other compound was checked."], "members": [{"member": "Σ3 (112)[1-10] symmetric tilt boundary", "r²SCAN": 0.51, "PBEsol": 0.56, "RPBE": 0.32}, {"member": "Σ5 (310)[001] symmetric tilt boundary", "r²SCAN": 0.52, "PBEsol": 0.54, "RPBE": 0.39}, {"member": "Σ3 (111)[1-10] symmetric tilt boundary", "note": "So its faces are metastable, and the value of a guest that disturbs them is unsure by up to about 0.3 eV. ", "r²SCAN": 0.61, "PBEsol": 0.6, "RPBE": 0.36}], "agreement": {"margin": 0.05, "all methods": {"on_each_member's_sign": {"agree": 3, "disagree": 0}, "on_each_pair's_order": {"agree": 0, "disagree": 0, "too_close_to_tell": 3}}, "PBEsol against r²SCAN": {"on_each_member's_sign": {"agree": 3, "disagree": 0}, "on_each_pair's_order": {"agree": 1, "disagree": 0, "too_close_to_tell": 2}, "mean_difference": 0.02, "mean_absolute_difference_as_percent_of_the_mean_size": 4.9, "mean_absolute_difference_in_changes_between_members_as_percent_of_their_mean_size": 60.0}, "RPBE against r²SCAN": {"on_each_member's_sign": {"agree": 3, "disagree": 0}, "on_each_pair's_order": {"agree": 0, "disagree": 0, "too_close_to_tell": 3}, "mean_difference": -0.19, "mean_absolute_difference_as_percent_of_the_mean_size": 34.8, "mean_absolute_difference_in_changes_between_members_as_percent_of_their_mean_size": 120.0}}}]}